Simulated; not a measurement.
{"property": "binding of a point defect to a dislocation", "host": "Ge", "host_structure": "diamond-cubic", "dislocation": "Lomer edge dislocation", "burgers_vector": "1/2⟨110⟩, 4.02 Å long", "line": "⟨110⟩", "glide_plane": "{001}", "form": "5/7 ring (rings as seen along the line)", "defect": "Ge vacancy", "series": ["Substitutes for Ge, and its vacancy, at the Lomer edge dislocation in Ge, by defect", "Ge vacancy at the dislocations of Ge, by dislocation", "A vacancy at the Lomer edge dislocation in diamond-cubic elements, by host"], "definition": "The defect's energy in the perfect crystal less that at its best place found at the core, each over the same cell without it, so that a positive value means attraction. The defect is defined by the atoms added and removed, and may take any shape. The main value has the Fermi level 12% of the way up each method's own gap, which is about as near to the middle as the clean cores stay neutral in HSE06, and on each side the charge that HSE06 makes stable there, among those found. The cores' own bands keep their filling.", "cell": "A periodic cell of 560 atoms, 16.1 Å long along the line, has two straight dislocations of opposite sign. Each lies 20 Å from the nearest other, and the cell was strained to cancel its mean stress, except along the line. One dislocation takes the defect.", "method": "Plane-wave PAW DFT in our DFT code, at 0 K, with no vibrations or spin–orbit coupling. Every run has a cutoff of 330 eV (the middle of its fade, and below the program's default for many elements), with our DFT code's larger frozen core for Ge, and Gaussian smearing of 0.01 eV. r²SCAN relaxed the structures, at its own lattice. The values in HSE06 and a dielectric-dependent r²SCAN hybrid (5.6% exact exchange, which is 1/ε∞ in r²SCAN) are single points on those. Each supercell's energy follows our DFT code's search for lower electronic states, magnetic ones included. The reference is a perfect supercell of 576 atoms with the same length along the line. Forces are under 0.02 eV/Å, at the k-point (¼, ¼, ¼). Charged cells have Kumagai and Oba's correction, with r²SCAN's static permittivity (a mean of 17.7), and the two cells are aligned by the potential at the atoms farthest from the cores. A charge counts only where our own test finds its carriers bound to the defect, and not spread through the cell or along a core. A carrier that only a hybrid's own relaxation would trap is missed.", "search": "At the core the learned potential PET-MAD made 60 relaxations, from unlike sites and from random leaps. At each charge of the main search another learned potential relaxed 40 starts. DFT relaxed 17 structures: the lowest of those and some sites picked for their strain or bonding, and at other charges its own lowest. The perfect crystal was searched likewise, with 5 in DFT.", "known_errors": "This kind of calculation missed its small check against measurements. In Si, r²SCAN binds neutral O 44% and neutral B 90% more strongly than measured, and neutral Au 53% more weakly, though measurements average over sites. A weaker check of sites, mostly against images of nitride alloys, passed with 9 of 10: in eight cases in GaN, AlN and diamond (four from one experiment) r²SCAN puts the solute on the observed side of the core, as its size alone would, and in GaN it picks the dislocation that gathers more Al, but not the one that gathers more Mg. Binding energies in other hosts, and the charge levels, are unchecked. In 15 repeats, a cell with 1.8 times the atoms changed r²SCAN's binding by 0.025 eV (3%) on average, and by up to 0.08 eV (20%) for a charged dopant in GaAs. In 5, a longer line changed it by 0.016 eV (1%) on average. In 29 random cases, two searches from different seeds, one twice as wide and neither with exchanges of atoms, gave main values within 0.05 eV in 25. For a vacancy and an interstitial in SiC they differed by 0.6 and 0.7 eV (19 and 66%). In 6 cases the energy at some charge differed by over 0.1 eV, so the other charges and the levels are less sure. On 67 bindings in 14 semiconductors, r²SCAN in VASP differed by 0.024 eV (2%) on average, and at most by 0.18 eV (43%), for Cu in InP. That leaves out five in which VASP ended in another spin state, and those in which it gave no value. In 58 tests of r²SCAN, PBEsol and RPBE on small cells, these settings gave forces within 0.5% of those at 600 eV with the default cores.", "doubts": ["Some of these results are doubtful; see the notes after them."], "charge": {"at_the_core": 0, "in_the_perfect_crystal": 0}, "binding_energy_eV": {"r²SCAN": 1.33, "HSE06": 1.49, "dielectric-dependent r²SCAN hybrid": 1.38}, "second_code": {"about": "r²SCAN single points on the same structures and k-points, in VASP at 520 eV with its own PAW files and from the same starting moments, with the charge 0 on both sides.", "binding_eV": {"VASP": 1.35, "our DFT code": 1.33}}, "by_charge": {"+2": {"r²SCAN at the core": "leaves holes in a band", "r²SCAN in the perfect crystal": "not calculated"}, "0": {"r²SCAN at the core": "4 Ge at 1.31–2.14 Å from the defect's middle, 0.0 μB", "r²SCAN in the perfect crystal": "4 Ge at 2.08–2.11 Å from the defect's middle, 0.0 μB", "binding_eV": {"r²SCAN": 1.33, "HSE06": 1.49}}, "−1": {"r²SCAN at the core": "a central Ge with 6 Ge at 2.55–2.71 Å, 1.0 μB", "r²SCAN in the perfect crystal": "4 Ge at 2.06–2.09 Å from the defect's middle, 1.0 μB", "binding_eV": {"r²SCAN": 1.29, "HSE06": 1.44}}, "−2": {"r²SCAN at the core": "4 Ge at 1.39–2.49 Å from the defect's middle, 0.0 μB", "r²SCAN in the perfect crystal": "4 Ge at 2.03–2.04 Å from the defect's middle, 0.0 μB"}, "−3": {"r²SCAN at the core": "not calculated", "r²SCAN in the perfect crystal": "4 Ge at 1.99–2.00 Å from the defect's middle, 1.0 μB, and metastable, as freeing carriers to a band gains 0.06 eV"}}, "charge_levels": {"about": "Transitions between the charges that count, in eV above the perfect crystal's valence edge, so with no shallow, hydrogen-like ones. HSE06 has only the charges that r²SCAN makes stable, or nearly so, in or near its gap, at the core or in the crystal. The core's are given only within the window in which the clean core stays neutral, as judged by the clean array's bands and by opening a bond to trap two carriers.", "HSE06": {"crystal's_gap": 0.77, "in_the_perfect_crystal": {"0/−1": 0.23, "−1/−2": 0.34, "−2/−3": 0.56}, "window": [0.05, 0.14], "at_the_core": "none found", "binding_eV_with_the_Fermi_level_at_the_window's_ends": [1.49, 1.49]}}, "by_place": {"about": "r²SCAN's binding at each unlike place that it relaxed, with the charge 0 there and in the perfect crystal. It leaves out 1 where the defect didn't hold that charge or the other dislocation changed, which may be lower. A vacancy that hopped has no volume here.", "columns": ["x from the core's middle (Å)", "y", "the clean site's volume (% over the crystal's)", "nearest atoms", "binding (eV)"], "rows": [[0.1, 4.4, null, "4 Ge at 1.31–2.14 Å from the defect's middle", 1.33], [0.0, 4.5, null, "4 Ge at 1.84–2.00 Å from the defect's middle", 1.31], [-7.9, 11.1, null, "4 Ge at 1.86–2.06 Å from the defect's middle", 0.37, "between the dislocations"]]}, "structures_in_r²SCAN": {"about": "Of the main states. Atoms are given in Å from the middle of the defect, with z along the line, and at the core y normal to {001}. The crystal's nearest neighbours are 2.46 Å apart.", "clean_core": {"period_ang": 4.02, "in_8.03_ang_of_line": {"rings_of_3_4_5_or_7_atoms": {"5": 4, "7": 4}, "atoms_without_their_four_usual_neighbours": {}}, "shortest_and_longest_bonds_ang": {"Ge–Ge": [2.37, 2.69]}, "least_and_greatest_bond_angle_deg": [97, 129]}, "at_the_core": {"ang_from_the_core's_middle": 4.4, "side": "the extra half-plane's (compressed)", "nearest_atoms": "4 Ge at 1.31–2.14 Å from the defect's middle", "moment_added_to_the_cell_muB": 0.0, "atoms": ["Ge 0.99 -0.87 0.03", "Ge -0.03 1.08 -1.76", "Ge 0.01 1.07 1.77", "Ge -1.60 -1.42 -0.03", "Ge 3.39 -0.09 0.00", "Ge 1.14 -2.61 -1.91", "Ge 1.14 -2.62 1.94", "Ge -1.32 -2.75 2.03", "Ge -3.67 -0.14 0.00", "Ge -1.32 -2.77 -2.06", "Ge -1.93 2.55 1.95", "Ge -1.96 2.56 -1.96", "Ge 1.81 2.64 -2.00", "Ge 1.83 2.65 2.01", "Ge -0.08 0.15 -3.98", "Ge -0.08 0.16 3.99", "Ge 1.90 3.98 0.00", "Ge 3.74 1.22 -2.01"]}, "in_the_perfect_crystal": {"nearest_atoms": "4 Ge at 2.08–2.11 Å from the defect's middle", "moment_added_to_the_cell_muB": 0.0, "relaxation_volume_from_the_cell's_pressure_ang3": -21.6, "atoms": ["Ge -1.00 0.54 1.74", "Ge -0.84 0.76 -1.75", "Ge 1.95 0.75 -0.15", "Ge -0.06 -2.10 0.14", "Ge -3.29 0.02 -1.92", "Ge 3.31 0.02 1.88", "Ge -1.12 3.09 1.93", "Ge 1.09 -3.14 -1.88", "Ge 2.29 3.22 -0.04", "Ge -2.28 -3.24 0.04", "Ge -1.12 3.22 -2.02", "Ge -0.05 -0.01 3.97", "Ge -3.41 -0.01 2.03", "Ge 1.11 -3.24 2.00", "Ge 0.00 0.04 -3.97", "Ge 3.44 0.03 -2.01"]}}, "notes_on_the_results": {"doubts": ["In r²SCAN the clean cell would itself take up charge at that Fermi level, so the neutral line isn't the true reference there.", "Our DFT code warned of gap_may_close in HSE06 and the dielectric-dependent r²SCAN hybrid.", "So whatever happens over about 5 Å from a core may owe more to the cell than to a lone dislocation."]}, "run_times": ["r²SCAN relaxation of the host alone in the dipole's cell, with a search for lower electronic states, in our DFT code (560 atoms): 370 s on 32 vCPUs (AMD EPYC).", "a search of a defect's sites and shapes, with the learned potential PET-MAD, 2 runs (560 to 576 atoms): 287 to 343 s each on 16 vCPUs (AMD EPYC).", "r²SCAN relaxation of the defect in the dipole's cell, with a search for lower electronic states, in our DFT code, 16 runs (559 atoms): 535 to 1,747 s each on 32 vCPUs (AMD EPYC, Intel Xeon).", "relaxations with a learned potential, and not DFT, 9 runs (559 to 575 atoms): 3 to 11 s each on one shared H100.", "r²SCAN relaxation of the defect in the dipole's cell, with a search for lower electronic states, in our DFT code (559 atoms): 44 s on one H100.", "HSE06 single point of the defect in the dipole's cell, with a search for lower electronic states, in our DFT code, 3 runs (559 atoms): 48 to 67 s each on one H100.", "HSE06 single point of the host alone in the dipole's cell, with a search for lower electronic states, in our DFT code (560 atoms): 45 s on one H200.", "r²SCAN relaxation of carriers that the clean core traps, in the dipole's cell, with a search for lower electronic states, in our DFT code, 2 runs (560 atoms): 383 to 656 s each on 32 vCPUs (AMD EPYC).", "dielectric-dependent r²SCAN hybrid single point of the defect in the dipole's cell, with a search for lower electronic states, in our DFT code (559 atoms): 68 s on one H200.", "dielectric-dependent r²SCAN hybrid single point of the host alone in the dipole's cell, with a search for lower electronic states, in our DFT code (560 atoms): 55 s on one H200.", "r²SCAN relaxation of the host alone in the perfect supercell, with a search for lower electronic states, in our DFT code (576 atoms): 359 s on 32 vCPUs (AMD EPYC).", "r²SCAN relaxation of the defect in the perfect supercell, with a search for lower electronic states, in our DFT code, 5 runs (575 atoms): 637 to 1,338 s each on 32 vCPUs (AMD EPYC).", "HSE06 single point of the defect in the perfect supercell, with a search for lower electronic states, in our DFT code, 2 runs (575 atoms): 51 to 53 s each on one H100.", "HSE06 single point of the host alone in the perfect supercell, with a search for lower electronic states, in our DFT code (576 atoms): 46 s on one H200.", "HSE06 single point of the defect in the perfect supercell, with a search for lower electronic states, in our DFT code, 2 runs (575 atoms): 54 to 94 s each on one H200.", "dielectric-dependent r²SCAN hybrid single point of the defect in the perfect supercell, with a search for lower electronic states, in our DFT code (575 atoms): 62 s on one H200.", "dielectric-dependent r²SCAN hybrid single point of the host alone in the perfect supercell, with a search for lower electronic states, in our DFT code (576 atoms): 62 s on one H200."]}